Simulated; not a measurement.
{"formula": "PaS2I", "space_group": "Pmmn", "property": "electric field gradients and quadrupole couplings", "method": {"name": "r²SCAN+rVV10", "program": "dft", "known_error": "In our tests on 74 crystals, 83 quadrupole couplings of various elements lay typically 10% from the measured ones, and within 25% four times in five, though small ones can be far off."}, "notes": ["The gradients are for atoms at rest. Vzz is the tensor's principal value of largest size. A coupling is the size of eQVzz/h, for the isotope's tabulated quadrupole moment Q (Stone, IAEA, INDC(NDS)-0833, 2021). The gradients are calculated with harder PAW data than usual, which can change the gradients at elements other than Pa by about a tenth.", "Spin–orbit coupling is left out, which can move the gradients at and beside Pa and I. In our tests it moved some heavy elements' by next to nothing, and Bi's in Bi₂Se₃ by over half.", "The remaining notes are on the crystal's structure and ground state.", "Few compounds of Pa have been made, so a missing competing phase is likelier than usual.", "The ground state's two gaps alone don't show whether spin–orbit coupling has inverted the bands.", "With spin–orbit coupling a gap in r²SCAN+rVV10 is usually too narrow, unless the bands are inverted, so it needn't be nearer the real one than the gap without."], "caution": "Some of these results are doubtful; see the notes after them.", "values": {"sites": {"Pa": {"Vzz_1e21_V_per_m2": 7.3, "asymmetry": 0.06, "Vzz_axis": "along b"}, "S": {"Vzz_1e21_V_per_m2": 0.51, "asymmetry": 0.85, "isotope": "33S", "quadrupole_coupling_size_MHz": 0.861, "highest_NQR_line_MHz": 0.48}, "I": {"Vzz_1e21_V_per_m2": 12.4, "asymmetry": 0.29, "isotope": "127I", "quadrupole_coupling_size_MHz": 206, "highest_NQR_line_MHz": 60.9}}}, "structure": {"origin_choice": 2, "cell": {"a": 4.202, "b": 6.655, "c": 8.534}, "sites": [["Pa", "2a", 0.25, 0.25, 0.1068], ["S", "4e", 0.25, 0.4993, 0.852], ["I", "2a", 0.25, 0.25, 0.4481]], "relaxed_in": "r²SCAN+rVV10", "starting_structure": "a calculated one from the Alexandria database"}, "ground_state": {"method": "r²SCAN+rVV10", "program": "dft", "energy_above_hull_meV_per_atom": 0, "magnetic_order": "none"}, "notes_on_the_results": {"notes": ["Where the asymmetry is near 1, Vzz's sign and axis say little.", "The remaining notes are on the crystal's structure and ground state.", "The crystal's relaxation moved far from the starting structure.", "At its size, the gap in r²SCAN+rVV10 is typically 20 to 40% too narrow, by our tests, and can be under half the real one."]}, "run_times": {"this_property": ["r²SCAN+rVV10 single point with electric field gradients (8 atoms, 168 k-points, 800 eV cutoff): 3.1 min on 4 vCPUs (Intel Xeon)."]}}